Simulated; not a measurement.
{"formula": "AlBr3", "space_group": "P2_1/c", "property": "the formation energy and the cohesive energy", "method": {"name": "the RPA on formation and cohesion, starting from the crystal as relaxed in r²SCAN+rVV10", "program": "VASP 6.6.1", "as_run": ["VASP calculated the energy by the RPA, with exact exchange, on r²SCAN's orbitals, for the structure that r²SCAN+rVV10 relaxed, and moved no atom."], "by_quantity": ["formation energy, cohesive energy: RPA"], "in_general": "Exact exchange plus correlation in the random-phase approximation (RPA), on r²SCAN's orbitals, for the relaxed crystal, its elements and most free atoms, without vibrations. It takes metals and magnets. In our tests it missed 41 measured formation enthalpies by 0.05 eV per atom on average, and r²SCAN by 0.07. Twelve light insulators' cohesive energies were 0.1 to 0.4 eV per atom below the measurements in Goldzak et al. (2022). VASP gives the exchange and correlation energies. In a second check, our DFT code repeats them for the crystal and most elements, but no free atom. Our own scripts combine and extrapolate runs with several cutoffs, k-meshes, boxes and frozen cores.", "caveats": ["The error is judged from the changes with the k-mesh and from tests against a second program. The cohesive energy's error also has an allowance for the free atoms, which is largest, and partly a guess, for an open d shell. Both errors leave out the RPA's own error.", "The RPA's orbitals, r²SCAN's and not PBEsol's, were chosen here partly because they matched measured energies and volumes slightly better, in tests that may have included this crystal."]}, "notes": ["VASP calculated the energy by the RPA, with exact exchange, on r²SCAN's orbitals, for the structure that r²SCAN+rVV10 relaxed, and moved no atom.", "The exact exchange has a correction for the frozen outer core of Al, from separate runs with and without those shells in the valence.", "The error is judged from the changes with the k-mesh and from tests against a second program. The cohesive energy's error also has an allowance for the free atoms, which is largest, and partly a guess, for an open d shell. Both errors leave out the RPA's own error. Between two forms of one formula the elements cancel, which usually leaves an error of 0.01 to 0.025 eV per atom. The calculations went as far as 12 k-points for AlBr₃, with reduced cutoffs on the finest mesh."], "values": {"formation_energy_by_the_RPA_in_eV_per_atom": -1.32, "cohesive_energy_by_the_RPA_in_eV_per_atom": 3.0}, "structure": {"cell": {"a": 7.436, "b": 6.894, "c": 10.069, "beta": 96.84}, "sites": [["Al", "4e", 0.2012, 0.0952, 0.0494], ["Br", "4e", 0.0784, 0.5713, 0.3475], ["Br", "4e", 0.251, 0.0923, 0.5058], ["Br", "4e", 0.4116, 0.5874, 0.6693]], "relaxed_in": "r²SCAN+rVV10", "starting_structure": "a measured one from the Crystallography Open Database"}, "notes_on_the_results": {"notes": ["Formation energy by the RPA: −1.32 ± 0.03 eV per atom, from fcc Al (space group Fm-3m) and solid Br₂ (space group Cmce), whose energies were found beforehand. Solid Al and Br are as r²SCAN+rVV10 relaxed them.", "r²SCAN+rVV10 itself gives a formation energy of −1.220 eV per atom.", "Cohesive energy by the RPA: 3.00 ± 0.05 eV per atom, from free atoms, without zero-point motion. For comparison, it gives 3.22 for fcc Al and 1.17 for solid Br₂, in eV per atom.", "r²SCAN+rVV10 itself gives a cohesive energy of 3.27 eV per atom. On the same structure as the RPA, exact exchange alone gives 2.2 eV per atom. All of these leave out spin–orbit coupling, which lowers a free atom of Br, whose shell is open. That alone would make a measured cohesive energy lower, by up to about 0.11 eV per atom."], "on_the_method": {"uncertainty_of_the_calculation": {"formation energy": "0.03 eV per atom", "cohesive energy": "0.05 eV per atom"}}}, "run_times": {"this_calculation": ["Choice of k-meshes: 2 s on 4 vCPUs (Intel Xeon).", "VASP, r²SCAN ground state, 4 runs (16 atoms): from 22 s (2 k-points) to 3.0 min (6×6×6 k-mesh) on 16 vCPUs (AMD EPYC), summing to 4.2 min.", "VASP, RPA@r²SCAN total energy with its ground state (16 atoms, 2 k-points, 400 eV cutoff, all bands, 267 eV response cutoff): 73 min on 32 vCPUs (Intel Xeon).", "VASP, EXX@r²SCAN energy with its ground state, 2 runs (16 atoms, 2 k-points): 24 s to 17 min each on 16 vCPUs (AMD EPYC).", "VASP, RPA@r²SCAN total energy at reduced cutoffs with its ground state (16 atoms, 2 k-points, 320 eV cutoff, bands to 220 eV, 150 eV response cutoff): 8.8 min on 16 vCPUs (AMD EPYC).", "VASP, RPA@r²SCAN total energy at reduced cutoffs with its ground state, 2 runs (16 atoms, 320 eV cutoff, bands to 220 eV, 150 eV response cutoff): 34 min (6 k-points) and 1.8 h (12 k-points) on 32 vCPUs.", "Together these used 124 vCPU-hours."]}}